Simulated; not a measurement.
{"formula": "CrN", "space_group": "Pmmn", "property": "magnetocrystalline anisotropy and orbital moments", "method": {"name": "r²SCAN with spin–orbit coupling, in the projected form, by second variation, summed by tetrahedra, without the spins' canting", "program": "dft", "known_error": "On 20 ferromagnetic metals in our tests, given their measured structures and orders, it had the measured easy direction for 16 and the anisotropy constant within a factor of two for 10, but another order can reverse its sign. r²SCAN has no unique form for spins that can tilt. On 60 random magnets with small cells, in the DFT code but with smearing, older PAW data and coarser k-meshes, the spin–orbit part in its multicollinear form, which we trust less, differed from the projected form's by a median of 21%, and had the other sign for 6."}, "notes": ["The anisotropy is for 0 K, and includes the dipolar energy. We haven't tested the orbital moments against measurements.", "The remaining notes are on the crystal's structure and ground state.", "r²SCAN can give a metal moments that are too large, or that the real one lacks, and can choose the wrong order."], "values": {"anisotropy_constant_MJ_per_m3": 0.48, "anisotropy_energy_meV_per_magnetic_atom": 0.068, "easy_axis": "c", "hard_axis": "b", "direction_is_clear_of_the_k_point_error": true, "orbital_moments_μB": {"spins along c": {"Cr1": -0.008, "Cr2": -0.013}, "spins along a": {"Cr1": -0.014, "Cr2": -0.009}}}, "structure": {"origin_choice": 2, "cell": {"a": 3.1, "b": 9.726, "c": 4.464}, "sites": [["Cr", "2a", 0.25, 0.25, 0.0903], ["Cr", "4e", 0.25, 0.6046, 0.4447], ["N", "2b", 0.25, 0.75, 0.1645], ["N", "4e", 0.25, 0.0868, 0.3168]], "relaxed_in": "r²SCAN", "starting_structure": "a calculated one from the Alexandria database"}, "ground_state": {"method": "r²SCAN", "program": "dft", "energy_above_hull_meV_per_atom": 284, "magnetic_order": "antiferromagnetic"}, "notes_on_the_results": {"notes": ["In the calculated order, spins are opposed in all of the Cr2–Cr2 pairs at 2.60 Å and in none at 2.83 Å. An element's sites are numbered as they come in the structure. The real crystal's pattern can be another.", "Spin–orbit coupling is added to the collinear state by second variation. In r²SCAN the spin moments within atomic spheres are Cr1 ±1.82, Cr2 ±1.67, N1 ±0.15, N2 ±0.09 μB.", "The easiest direction is c. Spins along a cost 0.068 meV per magnetic atom more, and along b, the hardest, 0.142. The barrier between the first two is K = 0.48 MJ/m³, to within about 0.05 from the k-points and how they are summed.", "In meV per magnetic atom, the energy along a less that along c is made of +0.064 from spin–orbit coupling in second variation with smearing, +0.001 from removing the smearing and +0.003 from the dipolar fields between the atoms (without a sample's shape). Half the change in each element's spin–orbit energy is Cr +0.064, N +0.000. That splits what two elements cause together equally between them, and would add up to the first part if second order were exact.", "Orbital moments are means over a site's atoms, projected on orthogonalised (Löwdin) atomic orbitals, in second variation, and positive where parallel to the atom's spin.", "The dipolar part is summed over the spin density of the run without spin–orbit coupling. It leaves out each atom's field on itself, taking an atom to be all the points that lie nearest to it. With touching spheres as the atoms, it would be +0.005 meV per magnetic atom, in place of +0.003.", "In its projected form, r²SCAN sees the spin density only along the direction that is being tested, so a tilt of the spins away from that direction has no exchange field. Symmetry lets the spins cant when they lie along some of these directions. The projected form leaves out the energy of that canting, which can exceed the whole anisotropy, and reverse its sign.", "The finest k-mesh has 7,560 points. The directions' energies are summed on it by tetrahedra, which have no smearing but converge more slowly with the k-mesh. The density, the spin and orbital moments and the elements' shares have a Gaussian smearing of 0.1 eV. The PAW data and the cutoff, of 561 eV, are the defaults of the DFT code.", "The remaining notes are on the crystal's structure and ground state.", "The crystal lies 284 meV per atom above another structure of this formula, a measured one (COD 9016422) in space group Fm-3m."]}, "run_times": {"this_property": ["r²SCAN single point (12 atoms, 280 k-points, spin-polarised): 42 s on 4 vCPUs (Intel Xeon).", "NumPy and SciPy, dipolar sum over the spin density: 7 s on 4 vCPUs (Intel Xeon).", "r²SCAN single point with force-theorem magnetic anisotropy, continued from the converged state, 2 runs (12 atoms, 280 k-points, spin-polarised): 6.4 min (2,240-point k-mesh for the non-self-consistent bands) and 16 min (7,560-point k-mesh for the non-self-consistent bands) on 4 vCPUs (Intel Xeon).", "Together these used 92 vCPU-minutes."]}}